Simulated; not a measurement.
{"formula": "Li2MgHgI6", "space_group": "R3", "property": "Bader charges", "method": {"name": "r²SCAN+rVV10, with Bader's analysis of the density", "program": "our DFT code", "known_error": "In our tests on over 100 crystals, our DFT code's and VASP's mean charges of an element differed by 0.01 e in the median, and by about 0.3 e at most, in perchlorates, where our DFT code's match a calculation with all the electrons."}, "notes": ["Sites are numbered by element in the order of the structure's list, and are given only where an element's atoms differ by 0.05 e or more.", "A Bader charge is not an oxidation state: in a salt it's usually smaller, and in an alloy it also counts how the atoms share the space.", "Our own script averages the atoms' charges, and gives any maximum of the density on a bond between two like atoms of a non-metal or metalloid to those atoms.", "The values leave out spin–orbit coupling.", "The remaining notes are on the crystal's structure and ground state.", "The gap of a halide in r²SCAN+rVV10 is typically 25 to 35% too narrow, by our tests.", "With spin–orbit coupling a gap in r²SCAN+rVV10 is usually too narrow, so it needn't be nearer the real one than the gap without."], "caution": "The crystal's structure or ground state is in some doubt; see the notes after the results.", "structure": {"cell": {"a": 7.457, "c": 20.516}, "sites": [["Li", "3a", 0, 0, 0], ["Li", "3a", 0, 0, 0.4567], ["Mg", "3a", 0, 0, 0.6677], ["Hg", "3a", 0, 0, 0.2445], ["I", "9b", -0.0019, 0.6606, 0.3993], ["I", "9b", 0.0114, 0.3728, 0.2341]], "relaxed_in": "r²SCAN+rVV10", "starting_structure": "a calculated one from the Alexandria database"}, "values": {"mean_charges_e": {"Li": 0.9, "Mg": 1.67, "Hg": 0.48, "I": -0.66}, "charges_of_unlike_sites_e": {"I1": -0.84, "I2": -0.48}, "mean_basin_volumes_Å3": {"Li": 4.2, "Mg": 6.7, "Hg": 27.9, "I": 47.7}}, "ground_state": {"method": "r²SCAN+rVV10", "program": "our DFT code", "energy_above_hull_meV_per_atom": 35, "magnetic_order": "none"}, "notes_on_the_results": {"notes": ["The remaining notes are on the crystal's structure and ground state.", "The crystal's strongest bonds, judged by their lengths, formed layers before its relaxation, and now form a three-dimensional network."]}, "run_times": {"this_property": ["Our DFT code, r²SCAN+rVV10 single point with Bader charges (10 atoms, 5×5×5 k-mesh): 80 s on 4 vCPUs (Intel Xeon)."]}}